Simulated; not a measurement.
{"formula": "Rb2KAg3As2", "space_group": "R-3m", "property": "relaxed structure and formation energy", "method": {"name": "r²SCAN+rVV10", "program": "dft"}, "notes": ["A learned potential took the relaxation's first steps, and DFT finished it. No distortion of lower symmetry was looked for, except any that an order of spins or orbitals brings, so the crystal may be unstable against one.", "The hull is built from a list of measured and predicted phases of these elements, in the same method. Most of those were relaxed by a learned potential and then loosely by DFT, which in a few left the potential's cell as it was.", "In our tests the cohesive energies of 22 transition metals missed by 0.4 eV per atom on average, and a compound carries its elements' errors in proportion.", "The formation energy is relative to bcc Rb, bcc K, fcc Ag and grey As.", "Our list of phases has no other structure of this formula, so none was compared.", "The gap in r²SCAN+rVV10 is typically 20 to 30% too narrow, by our tests."], "structure": {"cell": {"a": 6.077, "c": 21.547}, "sites": [["Rb", "6c", 0, 0, 0.4093], ["K", "3a", 0, 0, 0], ["Ag", "9d", 0.5, 0, 0.5], ["As", "6c", 0, 0, 0.2525]], "relaxed_in": "r²SCAN+rVV10", "before_relaxation": {"source": "a calculated one from the Open Quantum Materials Database", "space_group": "R-3m", "cell": {"a": 6.203, "c": 21.744}, "sites": [["Rb", "6c", 0, 0, 0.4083], ["K", "3a", 0, 0, 0], ["Ag", "9d", 0.5, 0, 0.5], ["As", "6c", 0, 0, 0.2522]]}}, "values": {"formation_energy_eV_per_atom": -0.397, "energy_above_hull_meV_per_atom": 28, "cohesive_energy_eV_per_atom": 2.67, "band_gap_eV": 1.55, "gap_is_direct": true, "least_direct_gap_eV": 1.55, "density_g_per_cm3": 4.94, "volume_Å3_per_atom": 28.72, "magnetic_order": "none", "dimensions_of_bonding": 3, "is_polar": false, "nearest_neighbours_Å": {"Ag–As": 2.55, "Rb–As": 3.38, "Rb–K": 3.87}, "neighbours": {"Rb": "4 As (1 at 3.38 and 3 at 3.51 Å), 6 Ag at 3.61 Å and 3 K at 3.87 Å", "K": "6 Rb at 3.87 Å, 6 As at 3.92 Å and 6 Ag at 4.00 Å [KAs₆ octahedron, angles 78 to 102°]", "Ag": "2 As at 2.55 Å (180° apart), 4 Ag at 3.04 Å, 4 Rb at 3.61 Å and 2 K at 4.00 Å", "As": "3 Ag at 2.55 Å, 4 Rb (1 at 3.38 and 3 at 3.51 Å) and 3 K at 3.92 Å"}, "shortest_distances_of_other_pairs_Å": {"Rb–Rb": 3.91}, "lowest_mixture_of_other_formulas": [{"formula": "Rb3Ag3As2", "space_group": "R-3m", "share_of_atoms": 0.5, "formation_energy_eV_per_atom": -0.416, "structure_is_by_analogy": true}, {"formula": "RbK2Ag3As2", "space_group": "R-3m", "share_of_atoms": 0.5, "formation_energy_eV_per_atom": -0.435, "structure_is_from": "OQMD"}], "energy_above_that_mixture_meV_per_atom": 28}, "notes_on_the_results": {"notes": ["No moments survive from a start with parallel spins.", "The band gap is direct, at the zone-boundary point k = (0, 0, 1.5). Here k is in the reciprocal axes of the conventional cell."], "on_the_method": {"known_error": "On compounds with a large volume per atom in our tests, it missed measured formation enthalpies by 0.06 eV per atom and volumes by 1.7% on average. Its competing phases and elements may have used any of our builds. Put on one zero, their energies agreed within 0.13 meV per atom in nine of ten, but about one magnetic run in fifty ended in another state."}}, "run_times": {"relaxation_and_ground_state": ["The learned potential PET-MAD, first guess at the structure, which DFT may not use (8 atoms): 15 s on 4 vCPUs (AMD EPYC).", "r²SCAN+rVV10 single point, 2 runs (8 atoms): 13 s (50 k-points, spin-polarised) and 14 s (196 k-points) on 4 vCPUs (Intel Xeon).", "r²SCAN+rVV10 relaxation (8 atoms, 50 k-points, 6 steps): 27 s on 4 vCPUs (Intel Xeon).", "r²SCAN+rVV10 single point with band energies, 2 runs (8 atoms, 50 k-points): 13 s (bands at 26 k-points) and 15 s (bands at 48 k-points) on 4 vCPUs (Intel Xeon).", "Together these used 6.5 vCPU-minutes."]}}